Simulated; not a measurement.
{"formula": "LaAlO3", "space_group": "Pm-3m", "property": "phonon-limited carrier mobility", "of": {"carriers": "electrons"}, "method": {"name": "An attempt at the iterated Boltzmann equation with all phonons and electron–phonon matrix elements in PBEsol at the structure given, dipoles and quadrupoles included, on bands that our own script fitted to HSE06's, without spin–orbit coupling", "program": "ABINIT 10.8.3, and our DFT code for HSE06's bands", "known_error": "In our tests it found imaginary phonons in several crystals that exist at 300 K, among them halides of silver and thallium, and cubic perovskites."}, "notes": ["The remaining notes are on the crystal's structure and ground state.", "A measured crystal that otherwise matches it is reported with a distortion to a lower symmetry, which the calculated one lacks.", "The gap in r²SCAN is typically 20 to 30% too narrow, by our tests."], "structure": {"cell": {"a": 3.787}, "sites": [["La", "1a", 0, 0, 0], ["Al", "1b", 0.5, 0.5, 0.5], ["O", "3c", 0, 0.5, 0.5]], "relaxed_in": "r²SCAN", "starting_structure": "a calculated one from the Materials Project"}, "values": {"drift_mobility_300K_cm2_per_V_s": null}, "measured": ["The measured static permittivity is 24, at room temperature, from the impedance's dependence on length, on a single crystal, for the crystal whose published structure has space group R-3c (Cohn et al., arXiv:cond-mat/0411085, 2004).", "A static permittivity can change greatly with temperature where a phonon is soft."], "ground_state": {"method": "r²SCAN", "program": "our DFT code", "energy_above_hull_meV_per_atom": 0, "magnetic_order": "none"}, "notes_on_the_results": {"notes": ["No value is given, since the crystal has imaginary phonons in PBEsol at this structure, which wasn't relaxed in PBEsol. The crystal may distort, or be held by its atoms' own motion, or PBEsol may be wrong at this structure.", "The run's numbers follow all the same, and may be far off. Its mobility at 300 K came out at 80 cm²/(V s). The imaginary phonons, which reach about 15i meV, are left out of the scattering. Real phonons near zero energy scatter too strongly, since nothing here stiffens them as the atoms' own motion would at 300 K.", "The electrons lie in one valley at Γ. The band nearest the gap holds 56% of the electrons, and the next bands hold the rest.", "Averaged over the electrons at 300 K, their conductivity mass is 0.47 mₑ and their density-of-states mass 0.74 mₑ. The mobility and that conductivity mass imply that they lose their momentum every 21 fs.", "With PBEsol's gap widened by 1.42 eV to HSE06's, the electronic permittivity is 4.3. The highest phonon has 96 meV.", "With a third as many wavevectors for the carriers, the mobility is 3% higher."]}, "run_times": {"this_property": ["ABINIT, PBEsol search for band valleys with its ground state (5 atoms): 1.8 min on 32 vCPUs (AMD EPYC).", "ABINIT, PBEsol DFPT electron–phonon coupling with its ground state and iterative Boltzmann mobilities, completed despite an imaginary phonon (5 atoms, 4×4×4 q-mesh, k-meshes up to 74×74×74 near the band edge): 16 min on 60 vCPUs (Intel Xeon)."]}}